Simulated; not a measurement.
{"material": "amorphous Sn₂₉In₂₈Al₂₅Ga₁₈ oxide", "nominal_atomic_percent": {"Al": 9.45, "Ga": 6.81, "In": 10.59, "O": 62.19, "Sn": 10.96}, "how_its_cells_were_made": "The learned potential PET-MAD-S 1.6 cooled 6 melts of about 100 atoms (starting temperature 3500 to 3700 K) at 77 to 82 K/ps, with its pressure corrected to DFT's, to 45% of their starting temperature, and then to 300 K in a few ps. VASP, in r²SCAN+rVV10 without spin, then relaxed each glass's atoms and volume at 0 K. Springs kept the hot anions from pairing. So fast a quench leaves more disorder than a real glass has, and the composition may really crystallise or unmix.", "cell": "Number 3 of 6. One cell's values scatter about the glass's.", "atoms_in_the_cell": {"Al": 10, "Ga": 7, "In": 11, "O": 64, "Sn": 11}, "structure": {"method": "A learned potential's quench, last relaxed in r²SCAN+rVV10 by our DFT code.", "cubic_cell_side_angstrom": 10.858, "positions_angstrom": {"Al": [[8.27, 3.59, 1.41], [1.9, 2.81, 6.2], [4.72, 6.83, 9.48], [6.57, 2.75, 4.29], [4.42, 4.52, 7.66], [9.63, 0.37, 1.89], [5.7, 10.01, 2.59], [9.55, 9.55, 6.89], [1.3, 10.51, 9.92], [10.7, 4.86, 9.81]], "Ga": [[2.04, 2.71, 8.91], [4.56, 7.44, 5.68], [3.86, 7.22, 2.31], [9.3, 1.25, 4.85], [8.74, 8.86, 3.63], [2.77, 5.47, 5.04], [5.99, 9.25, 8.81]], "In": [[3.66, 0.09, 5.04], [0.29, 2.52, 0.76], [1.12, 7.96, 4.34], [7.27, 0.26, 0.01], [6.85, 5.6, 3.89], [10.07, 6.61, 1.93], [4.92, 4.77, 0.68], [4.12, 1.03, 0.51], [6.75, 10.48, 5.72], [8.73, 4.22, 6.42], [10.09, 1.34, 8.2]], "O": [[6.9, 4.16, 5.36], [3.59, 4.56, 3.72], [7.34, 9.29, 2.44], [0.48, 0.58, 1.82], [9.8, 3.04, 4.85], [7.56, 5.36, 7.99], [4.95, 8.66, 1.73], [3.1, 3.4, 7.36], [1.65, 6.74, 6.01], [2.11, 8.19, 1.82], [6.36, 7.17, 5.41], [3.6, 1.95, 9.53], [1.22, 3.78, 10.15], [2.57, 10.52, 0.27], [6.92, 1.73, 9.52], [4.04, 2.99, 1.3], [5.16, 10.68, 9.52], [9.2, 0.01, 3.51], [3.43, 0.62, 2.6], [8.75, 7.34, 0.43], [0.52, 1.24, 9.93], [1.88, 10.35, 8.29], [3.71, 8.9, 6.41], [5.77, 3.39, 7.96], [9.07, 1.97, 1.35], [7.19, 9.42, 7.43], [4.13, 5.73, 6.39], [3.4, 8.03, 9.49], [5.35, 9.93, 4.3], [8.14, 6.93, 2.96], [1.36, 3.06, 2.5], [9.18, 7.79, 8.11], [7.2, 3.6, 2.85], [0.92, 2.24, 7.5], [9.59, 10.21, 8.61], [5.04, 0.54, 6.68], [0.64, 6.05, 3.43], [3.44, 7.19, 4.15], [2.01, 9.82, 4.16], [5.9, 0.51, 1.49], [5.65, 7.54, 8.13], [0.29, 6.16, 0.11], [2.43, 1.77, 4.93], [10.47, 4.97, 8.07], [7.18, 9.06, 10.24], [0.49, 8.98, 10.46], [9.11, 10.33, 0.51], [1.22, 7.13, 8.63], [0.24, 8.66, 6.5], [4.25, 5.18, 9.27], [3.3, 6.21, 0.81], [5.0, 2.06, 4.18], [9.72, 4.46, 2.14], [7.48, 1.44, 5.06], [8.49, 9.02, 5.45], [10.42, 8.49, 2.97], [1.33, 4.23, 5.34], [5.58, 6.18, 2.35], [5.94, 6.61, 10.69], [6.87, 3.99, 0.27], [8.64, 2.75, 7.84], [9.81, 0.38, 6.34], [9.29, 3.94, 10.42], [9.15, 6.24, 5.91]], "Sn": [[6.85, 7.62, 1.28], [2.23, 8.56, 7.66], [9.31, 8.8, 10.03], [10.76, 6.67, 7.13], [5.19, 1.51, 8.37], [7.49, 7.19, 7.08], [1.94, 10.18, 2.19], [7.52, 3.73, 9.23], [0.18, 4.14, 3.67], [3.36, 2.67, 3.21], [1.87, 7.38, 10.73]]}}, "density": {"method": "The volume that VASP's r²SCAN+rVV10 gave after the learned potential's quench.", "known_error": "It was 4% from the measured density (root mean square) in 45 oxide glasses and dense films.", "g_per_cm3": 5.64}, "thermal_conductivity": {"method": "Calculated by the harmonic theory of Allen and Feldman, in r²SCAN+rVV10 without spin, by our plane-wave PAW DFT code. That relaxed the cell's atoms again at its volume, to 0.003 eV/Å, and found its force constants by perturbation theory, at 500 eV and Γ. They were interpolated to 4×4×4 wavevectors, with the long-ranged forces of the Born charges. A mode's diffusivity sums its couplings to the others by the heat flux, and we gave that sum's delta function a Gaussian's standard deviation of 1.1 meV, which is four spacings of the lower half of the modes. The modes have Bose–Einstein statistics, and the structure is frozen at every temperature. Anharmonicity, the long free paths of sound waves, any electrons' heat and a film's interfaces are left out.", "known_error": "It usually reads low, and it failed its check on films. For about 55 bulk oxide glasses at room temperature, it gave a median 0.8 of the measured value, and 0.65 to 1.1 for eight in ten. About a quarter of those were measured as diffusivities, which we multiplied by our own heat capacities. For 19 oxide and nitride films the median was 0.8 too, but that range was 0.5 to 1.6, and it predicted the changes between one laboratory's films no better than assuming none. In–Zn and In–Ga–Zn oxides read 0.45 to 0.75, and no oxide of Hf or Zr could be checked. Other temperatures are nearly unchecked, and the cold values can be much lower still, as Si₃N₄'s was at 100 K.", "cautions": ["Some of these results are doubtful; see the notes after them."], "at_300_k_w_per_m_k": 0.803, "along_x_y_and_z_at_300_k_w_per_m_k": [0.78, 0.795, 0.833], "by_temperature_w_per_m_k": {"100 K": 0.438, "150 K": 0.583, "200 K": 0.683, "250 K": 0.753, "300 K": 0.803, "400 K": 0.865, "500 K": 0.899, "600 K": 0.92}, "notes_on_the_results": {"cautions": ["In this cell, some interpolated modes away from Γ are imaginary, and are left out."]}}, "dielectric_response": {"method": "Perturbation theory in r²SCAN+rVV10 by our DFT code, on a shifted 2×2×2 mesh, with the ions' part from the harmonic modes at Γ. One soft mode can dominate that part in a cell.", "known_error": "These weren't themselves checked against measurements. In 356 oxide cells both constants were a median 2% above those of a method in VASP, whose static constant erred by about 25% against measured oxides. That one was 1.6 to 1.8 times too high for five of nine films with much La or Zr, and only 0.4 to 0.6 of the four highest measured constants, those of Nb₂O₅, SrTa₂O₆, LaLuO₃ and a bismuth borate.", "electronic_dielectric_constant": 3.79, "static_dielectric_constant": 15.0, "mean_born_charges_e": {"Al": 2.79, "Ga": 2.98, "In": 3.29, "O": -2.01, "Sn": 3.97}}, "run_times": ["r²SCAN+rVV10 relaxation, perturbation theory with a field and Allen–Feldman sums in our DFT code (103 atoms): 529 s on 16 vCPUs (AMD EPYC)."]}